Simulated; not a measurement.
{"formula": "CaAgSi2", "space_group": "Cmcm", "property": "relaxed structure and formation energy", "method": {"name": "r²SCAN", "program": "dft", "known_error": "On alloys and other crystals with few anions or none in our tests, it missed measured formation enthalpies by 0.05 eV per atom and volumes by 1.5% on average. Its competing phases and elements may have used any of our builds. Put on one zero, their energies agreed within 0.13 meV per atom in nine of ten, but about one magnetic run in fifty ended in another state."}, "notes": ["A learned potential took the relaxation's first steps, and DFT finished it. No distortion of lower symmetry was looked for, except any that an order of spins or orbitals brings, so the crystal may be unstable against one.", "The hull is built from a list of measured and predicted phases of these elements, in the same method. Most of those were relaxed by a learned potential and then loosely by DFT, which in a few left the potential's cell as it was.", "In our tests the cohesive energies of 22 transition metals missed by 0.4 eV per atom on average, and a compound carries its elements' errors in proportion.", "The states at the Fermi level are averaged over about 0.1 eV.", "A label such as Si1 counts that element's sites, in the structure's order.", "The formation energy is relative to fcc Ca, fcc Ag and diamond Si.", "Our list of phases has no other structure of this formula, so none was compared."], "values": {"formation_energy_eV_per_atom": -0.346, "energy_above_hull_meV_per_atom": 42, "cohesive_energy_eV_per_atom": 3.92, "band_gap_eV": 0.0, "states_at_fermi_level_per_eV_per_atom": 0.22, "unenhanced_sommerfeld_coefficient_mJ_per_K2_per_mol_of_atoms": 0.53, "density_g_per_cm3": 4.32, "volume_Å3_per_atom": 19.63, "magnetic_order": "none", "dimensions_of_bonding": 3, "is_polar": false, "nearest_neighbours_Å": {"Si–Si": 2.31, "Ag–Si": 2.57, "Ca–Si": 3.14}, "neighbours": {"Ca": "10 Si (2 at 3.14, 4 at 3.21 and 4 at 3.25 Å) and 4 Ag (2 at 3.32 and 2 at 3.35 Å)", "Ag": "4 Si (2 at 2.57 and 2 at 2.60 Å), 4 Ag at 3.01 Å and 4 Ca (2 at 3.32 and 2 at 3.35 Å)", "Si1": "1 Si at 2.31 Å, 4 Ag (2 at 2.57 and 2 at 2.60 Å) and 4 Ca at 3.21 Å", "Si2": "3 Si (1 at 2.31 and 2 at 2.39 Å) and 6 Ca (2 at 3.14 and 4 at 3.25 Å)"}, "lowest_mixture_of_other_formulas": [{"formula": "Ca2AgSi3", "space_group": "Fmmm", "share_of_atoms": 0.75, "formation_energy_eV_per_atom": -0.516, "structure_is_from": "the Materials Project"}, {"formula": "Ag", "share_of_atoms": 0.125}, {"formula": "Si", "share_of_atoms": 0.125}], "energy_above_that_mixture_meV_per_atom": 42}, "structure": {"cell": {"a": 4.266, "b": 17.303, "c": 4.255}, "sites": [["Ca", "4c", 0, 0.1014, 0.25], ["Ag", "4c", 0, 0.7487, 0.25], ["Si", "4c", 0, 0.3347, 0.25], ["Si", "4c", 0, 0.4682, 0.25]], "relaxed_in": "r²SCAN", "before_relaxation": {"source": "a calculated one, made by putting other elements into a structure from the Materials Project or the Crystallography Open Database and relaxing it with the learned potential PET-OMat", "space_group": "Cmcm", "cell": {"a": 4.312, "b": 17.429, "c": 4.255}, "sites": [["Ca", "4c", 0, 0.1012, 0.25], ["Ag", "4c", 0, 0.7488, 0.25], ["Si", "4c", 0, 0.3349, 0.25], ["Si", "4c", 0, 0.4676, 0.25]]}}, "notes_on_the_results": {"notes": ["The relaxed crystal is itself among the listed phases, one from Alexandria.", "No moments survive from a start with parallel spins."]}, "run_times": {"relaxation_and_ground_state": ["The learned potential PET-MAD, first guess at the structure, which DFT may not use (8 atoms): 14 s on 4 vCPUs (AMD EPYC).", "r²SCAN single point, 4 runs (8 atoms): from 5 s (64 k-points, spin-polarised) to 16 s (196 k-points, spin-polarised, light settings) on 4 vCPUs, summing to 43 s.", "r²SCAN relaxation (8 atoms, 280 k-points, 5 steps): 62 s on 4 vCPUs (AMD EPYC 7571).", "r²SCAN single point with band energies (8 atoms, 270 k-points, bands at 254 k-points): 19 s on 4 vCPUs (Intel Xeon Platinum 8375C).", "Together these used 9.2 vCPU-minutes."]}}